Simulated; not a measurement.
{"formula": "BaLaAgSe2S", "space_group": "Cmcm", "property": "point defect", "of": {"defect": "Mg on La's site"}, "method": {"name": "HSE06 supercell at one k-point, with the atoms held where r²SCAN+rVV10 left them after a search in PBEsol, and corrected for its size", "program": "VASP 6.6.1, with our DFT code for the band gap and the permittivities, and pydefect 0.10.1 for the correction", "known_error": "Only two deep acceptors' levels were checked, which were 0.06 and 0.13 eV deeper than measured; it binds localised holes less deeply than our study in r²SCAN, by up to 2 eV in the widest gaps."}, "notes": ["Charges from +1 to −1 were calculated, in a supercell of 48 atoms whose images lie 9.6 Å apart. There, at one mean-value k-point, away from Γ, VASP relaxed eight defect structures with PBEsol, and then, with r²SCAN+rVV10, the best at each charge that the defect held. A relaxation stops, often at its first step in the second functional, once it is predicted to gain under 4 meV more in the first or 8 meV in the second, and that gain is counted. One that runs out of steps may have up to 50 meV left. The size correction (after Kumagai and Oba) uses a static permittivity of 12.4 to 15.5 by axis.", "Only the nearest neighbours are listed, so longer bonds may be left out.", "The remaining notes are on the crystal's structure and ground state.", "r²SCAN+rVV10 puts Cu's and Ag's filled d levels too high, so such a compound's gap is typically 0.6 to 1.1 eV too narrow, and can close."], "caution": "Some of these results are doubtful; see the notes after them.", "values": {"host_band_gap_eV": 2.31, "stable_charges": [0, -1], "further_charges_may_be_stable": true, "transition_levels": [{"charges": "0/-1", "above_valence_band_eV": null, "below_conduction_band_eV": null}]}, "structure": {"cell": {"a": 4.343, "b": 14.02, "c": 10.804}, "sites": [["Ag", "4c", 0, 0.4732, 0.25], ["Ba", "4c", 0, 0.7399, 0.25], ["La", "4a", 0, 0, 0], ["Se", "8f", 0, 0.3567, 0.0588], ["S", "4c", 0, 0.0755, 0.25]], "relaxed_in": "r²SCAN+rVV10", "starting_structure": "a calculated one from the Open Quantum Materials Database"}, "ground_state": {"method": "r²SCAN+rVV10", "program": "our DFT code", "energy_above_hull_meV_per_atom": 0, "magnetic_order": "none"}, "notes_on_the_results": {"notes": ["VASP then ran HSE06 on three of the defect's structures and on the perfect cell, with the atoms held. Those are the states that were stable in r²SCAN or might become so, and the hybrid hasn't tested any other charge. The valence-band top is the perfect cell's highest level, moved by r²SCAN's step from its k-point to the true top, and the gap of 2.3 eV is HSE06's by our DFT code.", "As the Fermi level rises through the gap, the defect's charge goes from 0 to −1. (0/−1) isn't settled: at a charge of 0, the study in r²SCAN, with self-interaction taken out, traps its hole, and the hybrid binds it less than that study does, and by under 0.6 eV if at all, on a structure from that study. It isn't known whether the defect can turn positive.", "Counting from the valence-band top, the study from r²SCAN+rVV10's energies, in the same gap, has (0/−1) at 0.36 eV. That study's energy at a charge of 0 isn't plain r²SCAN's, whose self-interaction tends to spread a carrier. The trapped hole's energy is taken from its orbital, as calculated in the same structure without that carrier.", "At a charge of −1, it has 2 S at 2.75 to 2.79 Å, 4 Se at 2.89 to 2.93 Å and 4 Ag at 3.50 to 3.53 Å, where La had 2 S at 2.90 Å, 4 Se at 3.03 Å and 4 Ag at 3.49 Å.", "With self-interaction taken out, the study in r²SCAN traps a hole 0.36 eV from the valence-band top, at a charge of 0. Methods can differ by half an eV or more on such a carrier, even on one structure.", "Much of the conduction-band bottom lies on La, whose 4f levels r²SCAN+rVV10 misplaces, so the defect's levels are less sure than usual.", "These further numbers aren't settled. A state at a charge of 0 isn't counted, since a carrier is bound less than in r²SCAN with its self-interaction taken out. If it is counted, then by HSE06's own states, at 0 and −1, (0/−1) lies 0.21 eV above the valence-band top.", "No starting structure put a second hole into the first one's distortion, so a state with two may lie lower than any here, which would deepen its level or add one."]}, "run_times": {"this_property": ["Our DFT code, r²SCAN single point, 2 runs (12 atoms): 12 s (48 k-points) and 18 s (144 k-points) on 4 vCPUs (AMD EPYC).", "Our DFT code, r²SCAN single point with band energies (12 atoms, 48 k-points, bands at 52 k-points): 10 s on 16 vCPUs (AMD EPYC).", "Our DFT code, r²SCAN single point with band energies, 2 runs (12 atoms, 48 k-points): 13 s (bands at 16 k-points) and 14 s (bands at 8 k-points) on 4 vCPUs (AMD EPYC).", "Our DFT code, HSE06 single point with band energies (12 atoms, 48 k-points, bands at 2 k-points): 4.6 min on 16 vCPUs (Intel Xeon).", "Our DFT code, r²SCAN single point with band energies (12 atoms, 81 k-points, bands at 4 k-points): 21 s on 4 vCPUs (Intel Xeon).", "Our DFT code, r²SCAN DFPT Γ-point phonons, permittivity and Born charges with their ground state (12 atoms, 48 k-points, further k-points of its own for the field's response): 55 s on 16 vCPUs (AMD EPYC).", "pydefect, finite-size charge corrections, 16 runs: 2 to 5 s each on 4 vCPUs, summing to 42 s.", "Its runs, timed or not, include those on the perfect crystal, and the semilocal search for the defect's structures."]}}